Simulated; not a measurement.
{"formula": "C12H24Si3", "space_group": "Fdd2", "property": "band gap", "method": {"name": "HSE06, without phonons or spin–orbit coupling, but for the values that name the coupling", "program": "dft", "known_error": "In our tests on crystals of molecules or rare-gas atoms, HSE06's gap was 2 to 4.6 eV narrower than our G₀W₀'s and 3.8 narrower than one measured band gap, though 0.3 above one edge of absorption."}, "notes": ["HSE06's band edges were sought on its k-mesh, at points where the ground state's bands lie at or near their edges, and where its own levels pointed to a narrower gap. So a place that symmetry doesn't fix is usually taken from those bands, and is only rough.", "Coordinates of k are in the reciprocal axes of the conventional cell."], "values": {"band_gap_eV": 5.87, "gap_type": "indirect", "valence_top_at": "near k = (0, 0, 0.4)", "conduction_bottom_at": "zone-boundary point k = (1, 0, 0)", "least_direct_gap_eV": 5.95, "least_direct_gap_at": "near k = (0.83, 0, 0)", "band_gap_with_spin_orbit_eV": 5.87}, "structure": {"cell": {"a": 18.302, "b": 30.57, "c": 5.721}, "sites": [["Si", "8a", 0, 0, 0], ["Si", "16b", 0.0657, 0.1753, 0.7759], ["C", "16b", -0.006, 0.1563, 0.984], ["C", "16b", 0.0269, 0.2129, 0.5512], ["C", "16b", 0.0459, 0.0416, 0.1867], ["C", "16b", 0.0672, 0.4732, 0.3109], ["C", "16b", 0.1137, 0.4548, 0.1935], ["C", "16b", 0.1098, 0.127, 0.636], ["H", "16b", 0.0046, 0.0588, 0.2898], ["H", "16b", 0.0067, 0.243, 0.631], ["H", "16b", 0.019, 0.3027, -0.038], ["H", "16b", 0.0186, 0.141, 0.1375], ["H", "16b", 0.0411, 0.3171, 0.544], ["H", "16b", 0.0404, 0.3682, 0.3988], ["H", "16b", 0.0676, 0.2212, 0.4188], ["H", "16b", 0.0686, 0.1058, 0.5572], ["H", "16b", 0.0764, 0.0655, 0.084], ["H", "16b", 0.0831, 0.0256, 0.3094], ["H", "16b", 0.1023, 0.3869, 0.7486], ["H", "16b", 0.1098, 0.3575, 0.0132]], "relaxed_in": "r²SCAN+rVV10", "starting_structure": "a measured one from the Crystallography Open Database"}, "ground_state": {"method": "r²SCAN+rVV10", "program": "dft", "energy_above_hull_meV_per_atom": 142, "band_gap_eV": 4.95, "magnetic_order": "none"}, "notes_on_the_results": {"notes": ["Spin–orbit coupling doesn't change the gap in r²SCAN on this structure, and so is taken not to change HSE06's.", "The remaining notes are on the crystal's structure and ground state.", "Its volume ends 8% smaller than in the measured structure from which it began. The calculation leaves out thermal and zero-point expansion."]}, "run_times": {"this_property": ["HSE06 single point with band energies (78 atoms, 10 k-points, bands at 5 k-points): 32 s on 32 vCPUs (AMD EPYC).", "r²SCAN single point, 2 runs (78 atoms): 13 s (20 k-points) and 26 s (81 k-points) on 16 vCPUs (AMD EPYC).", "r²SCAN single point with band energies, 3 runs (78 atoms, 20 k-points): from 22 s (bands at 7 k-points) to 32 s (bands at 32 k-points) on 16 vCPUs, summing to 80 s.", "r²SCAN+SOC single point with band energies (78 atoms, 20 k-points, with a search for the band edges over many further k-points): 3.8 min on 16 vCPUs (Intel Xeon).", "Together these used 1.8 vCPU-hours.", "Of these, the runs added for a study of the band edges with spin–orbit coupling (methods run: r²SCAN, r²SCAN+SOC) used 92 vCPU-minutes.", "A calculation may also rest on runs that weren't added for it."]}}